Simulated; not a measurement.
{"formula": "Co2NiCuN", "space_group": "P4/mmm", "property": "Bader charges", "method": {"name": "r²SCAN, with Bader's analysis of the density", "program": "our DFT code", "known_error": "In our tests on over 100 crystals, our DFT code's and VASP's mean charges of an element differed by 0.01 e in the median, and by about 0.3 e at most, in perchlorates, where our DFT code's match a calculation with all the electrons."}, "notes": ["A Bader charge is not an oxidation state: in a salt it's usually smaller, and in an alloy it also counts how the atoms share the space.", "Our own script averages the atoms' charges, and gives any maximum of the density on a bond between two like atoms of a non-metal or metalloid to those atoms.", "Electrons between the atoms, as in an electride, count as an atom's unless the density has a maximum there.", "The remaining notes are on the crystal's structure and ground state.", "r²SCAN can give a metal moments that are too large, or that the real one lacks, and can choose the wrong order."], "structure": {"cell": {"a": 3.714, "c": 3.735}, "sites": [["Co", "2e", 0, 0.5, 0.5], ["Ni", "1a", 0, 0, 0], ["Cu", "1c", 0.5, 0.5, 0], ["N", "1b", 0, 0, 0.5]], "relaxed_in": "r²SCAN", "starting_structure": "a calculated one from the Alexandria database"}, "values": {"mean_charges_e": {"Co": 0.55, "Ni": 0.34, "Cu": -0.06, "N": -1.37}, "mean_basin_volumes_Å3": {"Co": 10.3, "Ni": 10.5, "Cu": 12.5, "N": 7.8}}, "ground_state": {"method": "r²SCAN", "program": "our DFT code", "energy_above_hull_meV_per_atom": 68, "magnetic_order": "ferromagnetic"}, "run_times": {"this_property": ["Our DFT code, r²SCAN single point with Bader charges (5 atoms, 2,048 k-points, spin-polarised): 2.8 min on 4 vCPUs (Intel Xeon)."]}}